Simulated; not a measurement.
{"step": "CH3CH(CH3)OH* → CH3C(CH3)OH* + H*", "covered_by": "(Cp)*, 3 in the cell, or 1.9 a nm²", "abbreviations": {"Cp": "cyclopentadienyl, C5H5"}, "face": "Ru(0001)", "about": "Part of a network of reactions for the thermal atomic layer deposition of Ru on itself. The slab was cut from the crystal at rev-vdW-DF2's lattice (a = 2.711, c = 4.276 Å), and is 6.4 Å thick, with its lowest 50% of atoms held. In rev-vdW-DF2's tests of this slab with Cl, CO and an adatom, a finer k-mesh than the energies' moved an energy of adsorption by up to 0.01 eV (0.5%), a wider cell (where the site was the same) by 0.01 eV (0.6%), and more held layers by 0.07 eV (3.3%), where the percentages are of those energies' mean size.", "method": "Plane-wave PAW DFT in our DFT code. rev-vdW-DF2 made the structures and vibrations, from starts that learned potentials proposed, and r²SCAN+rVV10, optB88-vdW and RPBE are single points on those structures. optB88-vdW is close kin to rev-vdW-DF2, so their agreement shows little. RPBE has no dispersion, so it binds large fragments too weakly, to the slab and to each other. A star marks what is adsorbed. Energies are electronic, with no zero-point energy unless they say so. PET-MAD ran with D3 dispersion. The slab is Ru100, with its lowest 50 atoms held, in a cell of 1.59 nm² by 25 Å, with a dipole correction. Its k-mesh is 2×2 shifted for structures and 3×3 shifted for energies, which are extrapolated from a Gaussian smearing of 0.2 eV. Each energy had a search for lower electronic states. rev-vdW-DF2's also tested for a magnet, and the other methods have spin only where it found one. In a bond or a structure the slab's atoms are marked (s) and the layer's (l), and z is from the slab's highest atom under the layer alone. Atoms count as bonded within 1.22 times the sum of their covalent radii plus 0.1 Å, and hollows of different stacking aren't told apart. Wavenumbers are with the slab held still, so by the reduced mass the stretch of a bond to one of its atoms is too low, by up to about half where that atom is much the lighter. The layer is held still too, so the stretch of a heavy atom's bond to one of its light atoms can be several times too low. The layer's copies are spectators, and whatever the equation names is added to them. Every structure has that same count, which stay whole on the slab but are arranged anew, and its energy is taken against the layer alone, as its own search arranged it, which needn't be the lowest way. What is added can squeeze the spectators into the rest of a small cell, which can cost more than on a wide face at this coverage. Only a metal atom that is added, bare or in a complex, may bond to spectators, and not if one of its ligands is their like. Any other bond to one counts as another species, and so as another step. Whether such a layer would form, or last at a process's temperature, isn't tested here. Each reactant and product is at its lowest found, in a cell of its own with the whole layer.", "the_layer_alone_in_rev-vdW-DF2": {"copies_by_their_bonds": {"C to 1 Ru (×5)": 3}}, "search": "The learned potential PET-MAD began 18 scans and 40 guesses with the bonds half made, tried tops in 112 further arrangements of the spectators, and refined the lowest. DFT tried 3 of its lowest paths, and a lower one may exist. Moves between sites, of the spectators too, are taken to be faster than the step.", "known_errors": ["Against 15 barriers of small molecules on Ru, Rh, Ir and NiAl, derived from measurements (three are those of functionals that match molecular beams, one of them RPBE), the mean absolute error was 0.41 eV (46% of the mean size) in rev-vdW-DF2, 0.50 (55%) in r²SCAN+rVV10, 0.35 (39%) in optB88-vdW and 0.16 (18%) in RPBE. On average rev-vdW-DF2 put the 7 from the gas 0.56 eV (77%) too low, the 5 splittings on the surface 0.29 eV (31%) too low and the 3 recombinations 0.28 eV (22%) too high. In rev-vdW-DF2, 29 differences between them of over 0.2 eV (0.87 on average) were 58% off, and 86% had the right sign. So rev-vdW-DF2 missed our pass mark (0.2 eV and 25%, with differences under 50% off and 85% right in sign). RPBE met it. Trends between faces are barely tested. No measured case had a halogen, a precursor or a large ligand, or was on Mo or a silicide.", "That check is of clean faces. Among spectators only two values were checked, water's binding among O on Ru and CO's barrier to burning among O on Rh (with 0.44 of a layer, against the measured 0.5), and the mean absolute error was 0.18 eV (20% of the mean size) in rev-vdW-DF2, 0.33 (37%) in r²SCAN+rVV10, 0.18 (21%) in optB88-vdW and 0.27 (30%) in RPBE. These are too few for a pass.", "A lower arrangement may exist. A fragment that is no step's reactant has seldom had such a start.", "Of 161 random states and tops on covered faces, a search twice as long from another seed found one lower by over 0.1 eV for 29 (18%), by 1.12 eV at most, and only a higher one for 25. It found one for 1 of the 2 that had none.", "In 14 random cases with no spin in the narrower cells, VASP's r²SCAN+rVV10 gave the saddles' heights over their two ends within 0.008 eV of this program's on average (1.0% of their mean size), and 0.04 eV at worst."], "outcome": "The top is a saddle that was converged on DFT's forces, with a negative curvature along its mode. DFT relaxations from its two sides gave the structures before and after it. Those could stop at 0.05 eV/Å, so either may be a shelf and no true minimum.", "top_above_the_reactants_eV": {"covered": {"rev-vdW-DF2": 0.96, "r²SCAN+rVV10": 0.95, "optB88-vdW": 1.06, "RPBE": 1.33, "range": "0.38 eV, 35% of their mean size (0.11 eV without RPBE)"}, "clean": {"rev-vdW-DF2": 0.81, "r²SCAN+rVV10": 0.78, "optB88-vdW": 0.92, "RPBE": 1.16}}, "top_above_the_free_molecule_eV": {"covered": {"rev-vdW-DF2": 0.25, "r²SCAN+rVV10": 0.09, "optB88-vdW": 0.26, "RPBE": 1.61, "range": "1.52 eV, 275% of their mean size (0.17 eV without RPBE)", "signs": "agree"}, "clean": {"rev-vdW-DF2": -0.1, "r²SCAN+rVV10": -0.32, "optB88-vdW": -0.05, "RPBE": 1.14}}, "rise_of_the_top_from_the_clean_face_eV": {"rev-vdW-DF2": 0.35, "r²SCAN+rVV10": 0.41, "optB88-vdW": 0.31, "RPBE": 0.47, "range": "0.16 eV, 42% of their mean size (0.10 eV without RPBE)", "signs": "agree"}, "rates": {"about": "By transition-state theory, at kT/h over the highest in free energy of the top and the two sides, with no tunnelling, diffusion or count of equivalent paths. Where two fragments meet, a constant is per site, and is to be multiplied by both coverages. The adsorbate's atoms vibrate harmonically on a rigid slab, with imaginary modes and those under 50 cm⁻¹ raised to that, which understates the entropy of what is loosely bound. They leave out the layer's own vibrations and the entropy of its arrangements. The products apart have no energy here, so no rise to them is counted.", "°C": [200, 300, 400], "forward": {"rev-vdW-DF2_zero_point_change_to_the_top_eV": -0.18, "rev-vdW-DF2_prefactor_over_the_top_at_300_°C_per_s": "1.2e+12", "log10_rate_constant_per_s": {"rev-vdW-DF2": [3.8, 5.3, 6.3], "r²SCAN+rVV10": [3.8, 5.3, 6.3], "optB88-vdW": [2.6, 4.3, 5.5], "RPBE": [-0.2, 2.0, 3.6], "range": [4.0, 3.3, 2.7], "range_without_RPBE": [1.2, 1.0, 0.8]}}, "from_the_gas": {"about": "Of an ideal gas that is trapped at every collision, and then either leaves or takes this step, on 15 sites a nm². It assumes a free way to where the path begins, which may be a ready hole in the layer, so the real chance may be orders of magnitude lower.", "collisions_per_site_and_s_at_10_Pa": [10000.0, 9500.0, 8700.0], "log10_chance_per_collision_if_the_way_in_is_free": {"rev-vdW-DF2": [-5.9, -5.6, -5.3], "r²SCAN+rVV10": [-4.2, -4.2, -4.1], "optB88-vdW": [-6.0, -5.7, -5.4], "RPBE": [-20.4, -17.6, -15.5], "range": [16.2, 13.4, 11.4], "range_without_RPBE": [1.8, 1.5, 1.3]}}}, "in_rev-vdW-DF2": {"apart": {"CH3CH(CH3)OH*": "O to 1 Ru", "H*": "H to 3 Ru"}, "along_the_path": {"before": {"eV_against_the_top_on_the_structures_mesh": -0.91, "parting_C5–H6_Å": 1.12, "bonded": "O to 1 Ru"}, "top": {"eV_against_the_top_on_the_structures_mesh": 0.0, "parting_C5–H6_Å": 1.51, "bonded": "C to 1 Ru; H to 1 Ru; O to 1 Ru"}, "after": {"eV_against_the_top_on_the_structures_mesh": -0.77, "parting_C5–H6_Å": 2.46, "bonded": "C to 1 Ru; H to 3 Ru; O to 1 Ru"}}, "at_the_top": {"bonds_to_the_slab_Å": {"C5–Ru(s)": [2.45], "H6–Ru(s)": [1.68], "O11–Ru(s)": [2.34]}, "own_bonds_Å": {"C1–C5": 1.51, "C5–C7": 1.53, "C5–O11": 1.45}, "bader_charge_e": -0.18, "bader_charges_e": {"C1": 0.03, "C5": 0.31, "C7": 0.02, "O11": -1.04}, "work_function_eV": {"the_layer_alone": 3.97, "with_it": 3.69}, "wavenumbers_cm-1": "937i 77 89 109 180 199 248 262 299 384 427 497 526 572 755 899 921 971 1062 1070 1123 1281 1332 1347 1371 1407 1427 1435 1843 2800 2878 2919 2988 3007 3013 3253", "to_the_nearest_spectators_Å": ["H9–H(l) 2.29", "H2–H(l) 2.30", "O11–H(l) 2.74"], "structure_Å": "C1 0.00 0.00 2.76; H2 -0.55 0.72 2.13; H3 -0.37 0.13 3.80; H4 1.07 0.25 2.73; C5 -0.23 -1.43 2.32; H6 0.32 -2.39 1.29; C7 0.31 -2.39 3.38; H8 -0.13 -2.15 4.36; H9 0.08 -3.44 3.13; H10 1.40 -2.29 3.44; O11 -1.67 -1.59 2.20; H12 -1.86 -2.56 2.09; Ru(s) 0.50 -1.34 -0.01; Ru(s) -2.18 -1.34 -0.07; H(l) 0.18 -5.66 2.57; H(l) 0.17 2.86 2.57; H(l) -4.04 -0.25 2.46"}}, "notes": ["Some of the clean face's values are from a cell of another width.", "In RPBE the reactant lies above the free molecule at this structure, so barriers and rates from that state mean little there."], "doubts": ["The barrier to getting through the layer from the gas has no estimate here, and may be what limits this step."], "run_times": ["a search for a fragment's layers with the learned potential PET-MAD (180 atoms): 3,117 s on 16 vCPUs (AMD EPYC).", "anneals by molecular dynamics, and relaxations with a learned potential, and not DFT (130 atoms): 112 s on one shared H100.", "relaxations with a learned potential, and not DFT (130 atoms): 1 s on one shared H100.", "rev-vdW-DF2 relaxation of a slab in our DFT code, 4 runs (130 atoms): 353 to 556 s each on 16 vCPUs (AMD EPYC).", "rev-vdW-DF2 single point on a slab in our DFT code, with a search for lower electronic states, 3 runs (130 to 142 atoms): 96 to 827 s each on 16 vCPUs (AMD EPYC).", "a search for a fragment's poses with the learned potential PET-MAD (112 atoms): 652 s on 16 vCPUs (Intel Xeon).", "a search for a step's saddles with the learned potential PET-MAD, 2 runs (112 to 142 atoms): 1,329 to 2,229 s each on 16 vCPUs (AMD EPYC, Intel Xeon).", "a search for a fragment's poses among spectators with the learned potential PET-MAD (142 atoms): 957 s on 16 vCPUs (Intel Xeon).", "rev-vdW-DF2 search for a saddle and its ends in our DFT code, with the learned potential PET-MAD choosing the steps (142 atoms): 2,132 s on 16 vCPUs (Intel Xeon).", "r²SCAN+rVV10 single point on a slab in our DFT code, with a search for lower electronic states, 2 runs (130 to 142 atoms): 480 to 556 s each on 16 vCPUs (AMD EPYC, Intel Xeon).", "optB88-vdW single point on a slab in our DFT code, with a search for lower electronic states, 2 runs (130 to 142 atoms): 99 to 176 s each on 16 vCPUs (AMD EPYC).", "RPBE single point on a slab in our DFT code, with a search for lower electronic states, 2 runs (130 to 142 atoms): 92 to 98 s each on 16 vCPUs (AMD EPYC).", "rev-vdW-DF2 force constants of an adsorbate by finite differences in our DFT code, 2 runs (142 atoms): 1,777 to 2,286 s each on 16 vCPUs (AMD EPYC, Intel Xeon)."]}